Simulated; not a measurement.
{"formula": "Ni7AlSb2P2", "space_group": "I4/mmm", "property": "Bader charges", "method": {"name": "r²SCAN, with Bader's analysis of the density", "program": "our DFT code", "known_error": "In our tests on over 100 crystals, our DFT code's and VASP's mean charges of an element differed by 0.01 e in the median, and by about 0.3 e at most, in perchlorates, where our DFT code's match a calculation with all the electrons."}, "notes": ["Sites are numbered by element in the order of the structure's list, and are given only where an element's atoms differ by 0.05 e or more.", "A Bader charge is not an oxidation state: in a salt it's usually smaller, and in an alloy it also counts how the atoms share the space.", "Our own script averages the atoms' charges, and gives any maximum of the density on a bond between two like atoms of a non-metal or metalloid to those atoms.", "Electrons between the atoms, as in an electride, count as an atom's unless the density has a maximum there.", "The values leave out spin–orbit coupling."], "structure": {"cell": {"a": 3.564, "c": 27.24}, "sites": [["Ni", "2a", 0, 0, 0], ["Ni", "4e", 0, 0, 0.1924], ["Ni", "8g", 0, 0.5, 0.0654], ["Al", "2b", 0, 0, 0.5], ["Sb", "4e", 0, 0, 0.2894], ["P", "4e", 0, 0, 0.1118]], "relaxed_in": "r²SCAN", "starting_structure": "a calculated one from the Alexandria database"}, "values": {"mean_charges_e": {"Ni": -0.29, "Al": 1.99, "Sb": 0.28, "P": -0.25}, "charges_of_unlike_sites_e": {"Ni1": -0.65, "Ni2": -0.17, "Ni3": -0.27}, "mean_basin_volumes_Å3": {"Ni": 12.8, "Al": 5.3, "Sb": 21.7, "P": 17.4}}, "ground_state": {"method": "r²SCAN", "program": "our DFT code", "energy_above_hull_meV_per_atom": 89, "magnetic_order": "none"}, "run_times": {"this_property": ["Our DFT code, r²SCAN single point with Bader charges (12 atoms, 512 k-points): 67 s on 4 vCPUs (Intel Xeon)."]}}